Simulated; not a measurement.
{"formula": "WB", "space_group": "I4_1/amd", "property": "the elastic constants, and the bulk, shear and Young's moduli", "method": {"name": "small strains, starting from the crystal as relaxed in r²SCAN+D3", "program": "our DFT code", "run_in": "r²SCAN+D3", "as_run": ["Our DFT code strained the relaxed crystal, in r²SCAN+D3."], "in_general": "The cell is strained slightly along each independent direction, its atoms are relaxed, and the elastic constants are read from the stresses, in the ground state's own method and magnetic order. The moduli are Hill's means for a dense polycrystal at 0 K. They say how a perfect crystal gives at first, and nothing of when it yields or breaks. Our DFT code, VASP or ABINIT gives the forces and stresses, and our own scripts fit the constants to them. Outside our DFT code they also relax the atoms, and they correct VASP's stress for its cutoff."}, "notes": ["Our DFT code strained the relaxed crystal, in r²SCAN+D3."], "structure": {"origin_choice": 2, "cell": {"a": 3.118, "c": 16.835}, "sites": [["W", "8e", 0, 0.25, 0.072], ["B", "8e", 0, 0.25, 0.2188]], "relaxed_in": "r²SCAN+D3", "starting_structure": "a measured one from the Crystallography Open Database"}, "values": {"bulk_modulus_in_GPa": 370, "shear_modulus_in_GPa": 229, "Young's_modulus_in_GPa": 569}, "notes_on_the_results": {"notes": ["Elastic constants in GPa (atoms relaxed under strains of about 2%, x along a and y in the plane of a and b): C₁₁ = 614, C₁₂ = 247, C₁₃ = 244, C₃₃ = 637, C₄₄ = 251, C₆₆ = 280.", "A polycrystal, by Hill's mean: bulk modulus 370 GPa, shear modulus 229 GPa, Young's modulus 569 GPa, Poisson's ratio 0.24."]}, "run_times": {"this_calculation": ["Our DFT code, r²SCAN+D3 relaxation in a fixed cell for the elastic constants, 4 runs (8 atoms, 22×22×22 k-mesh): from 87 s (4 steps) to 4.4 min (5 steps) on 16 vCPUs, summing to 10 min."]}}